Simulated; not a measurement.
{"formula": "YNi6Si4", "space_group": "P-6m2", "property": "optical response and colour of a metal", "method": {"name": "r²SCAN", "program": "dft", "known_error": "In our tests on 21 metals, its reflectance near 633 nm missed the measured one by 4 percentage points in the median, but by 19 to 28 in copper, TiN and AuAl₂, and in an earlier test by 38 in VN."}, "notes": ["The spectrum is that of independent particles, without local fields or spin–orbit coupling. The free electrons' damping isn't calculated, but taken as 0.1 eV. The transitions between bands are smeared by 0.1 eV, and their lifetimes, which would smooth peaks and dips, are left out.", "A reflectance is a flat surface's at normal incidence, and the colour is that of its mirror reflection in daylight. They and ε are means over polarisations. The film is free-standing and has that mean ε, and the sunlight is AM1.5G. The sphere is far smaller than the wavelength, and a value for a range is a mean over photon energy.", "The lowest plasmon is taken as the first energy at which ε₁ rises through zero with an ε₂ under 2, or under 5 if that zero is sharp. The strongest peak of energy loss can lie far higher. Over 8 eV ε₁ often grazes zero, so the plasmon can be many eV wide, and another zero could have counted. Its energy hasn't been tested against measurement."], "structure": {"cell": {"a": 6.552, "c": 3.681}, "sites": [["Y", "1a", 0, 0, 0], ["Ni", "3j", 0.5352, 0.4648, 0], ["Ni", "3k", 0.2049, 0.7951, 0.5], ["Si", "1c", "1/3", "2/3", 0], ["Si", "3k", 0.8028, 0.1972, 0.5]], "relaxed_in": "r²SCAN", "starting_structure": "a calculated one from the Alexandria database"}, "values": {"unscreened_plasma_energy_of_free_electrons_eV": 3.48, "least_unscreened_plasma_energy_over_polarisations_eV": 3.09, "polarisation_of_plasmon_and_onset": "along c", "lowest_plasmon_eV": 18.37, "interband_onset_eV": null, "reflectance_percent": {"450 nm": 43, "550 nm": 49, "633 nm": 50, "650 nm": 50}, "permittivity_at_633_nm": {"ε1": 2.3, "ε2": 18}, "interband_ε2": {"0.5 eV": 69, "0.75 eV": 49, "1 eV": 26, "1.25 eV": 21, "1.5 eV": 16, "2 eV": 18, "3 eV": 10, "5 eV": 9.7}, "colour_CIELAB": {"L*": 75, "a*": -1, "b*": 6, "C*": 6}, "sunlight_absorbed_by_an_opaque_piece_percent": 46, "daylight_through_a_10_nm_film_percent": 28, "width_of_hyperbolic_range_eV": 0.0, "absorption_of_a_small_sphere_in_water_um2_per_um3": {"400 to 700 nm": 17, "700 to 1350 nm": 7.1}, "mean_interband_ε2_from_800_to_2500_nm": 33}, "ground_state": {"method": "r²SCAN", "program": "dft", "energy_above_hull_meV_per_atom": 4, "magnetic_order": "none"}, "notes_on_the_results": {"notes": ["The DFT code found the electrons' ground state again for the spectrum, with its own PAW datasets, at the structure that an earlier build had relaxed. The spectrum's ε₁ includes, at each photon energy, the part from the empty bands above those that are summed, and from the atoms' cores where their datasets allow that.", "The free electrons' plasma energy is 3.48 eV (3.1 across c and 4.2 along c). The plasmon is given for light polarised along c, where the crystal conducts best. That polarisation's ε₁ first rises through zero at 1.45 eV, but with an ε₂ of 17 that is too damped to count as a plasmon. The lowest zero that is sharp, or has little loss, is the plasmon at 18.37 eV.", "For light polarised along c, the ε₂ of the transitions between bands is already over 1 at 0.3 eV, the lowest energy that is looked at, so no onset is given. A clear window, in which it stays under 1 just above the plasmon, is looked for only where the plasmon lies under 5 eV.", "The absorption of a small sphere of it in water has no strong, clear peak between 0.5 and 5 eV, but rises to 45 μm² per μm³ by 5 eV. The sphere's plasmon needs ε₁ near −3.5 and a small ε₂.", "From 5.91 eV to 6.53 eV, ε₁ is negative for one polarisation and positive for another, and that is the widest of several such stretches. But to count as hyperbolic it has to be larger in size than ε₂ in both, and no such range is 0.05 eV wide. Within that stretch it comes nearest at 6.04 eV, where ε is 0.36 + 7.8i across c and −0.91 + 8.9i along c."]}, "run_times": {"this_property": ["r²SCAN single point with independent-particle optics (11 atoms, 588 k-points, 82 empty bands, k·p interpolation between the k-points): 32 s on 16 vCPUs (Intel Xeon)."]}}